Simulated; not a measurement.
{"formula": "HfRuIrIn", "space_group": "F-43m", "property": "optical response and colour of a metal", "method": {"name": "r²SCAN", "program": "dft", "known_error": "In our tests on 21 metals, its reflectance near 633 nm missed the measured one by 4 percentage points in the median, but by 19 to 28 in copper, TiN and AuAl₂, and in an earlier test by 38 in VN."}, "notes": ["The spectrum is that of independent particles, without local fields or spin–orbit coupling. The free electrons' damping isn't calculated, but taken as 0.1 eV. The transitions between bands are smeared by 0.1 eV, and their lifetimes, which would smooth peaks and dips, are left out.", "A reflectance is a flat surface's at normal incidence, and the colour is that of its mirror reflection in daylight. They and ε are means over polarisations. The film is free-standing and has that mean ε, and the sunlight is AM1.5G. The sphere is far smaller than the wavelength, and a value for a range is a mean over photon energy. The dip is the lowest clear local minimum from 390 to 750 nm, and its place is only rough.", "The lowest plasmon is taken as the first energy at which ε₁ rises through zero with an ε₂ under 2, or under 5 if that zero is sharp. The strongest peak of energy loss can lie far higher. Over 8 eV ε₁ often grazes zero, so the plasmon can be many eV wide, and another zero could have counted. Its energy hasn't been tested against measurement."], "structure": {"cell": {"a": 6.433}, "sites": [["Hf", "4a", 0, 0, 0], ["Ru", "4c", 0.25, 0.25, 0.25], ["Ir", "4d", 0.75, 0.75, 0.75], ["In", "4b", 0.5, 0.5, 0.5]], "relaxed_in": "r²SCAN", "starting_structure": "a calculated one from the Open Quantum Materials Database"}, "values": {"unscreened_plasma_energy_of_free_electrons_eV": 1.65, "lowest_plasmon_eV": 14.31, "interband_onset_eV": null, "reflectance_percent": {"450 nm": 42, "550 nm": 47, "633 nm": 55, "650 nm": 55}, "permittivity_at_633_nm": {"ε1": 5.2, "ε2": 26}, "dip_in_reflectance": {"wavelength_nm": 470, "reflectance_percent": 40}, "interband_ε2": {"0.5 eV": 22, "0.75 eV": 16, "1 eV": 22, "1.25 eV": 27, "1.5 eV": 29, "2 eV": 24, "3 eV": 17, "5 eV": 18}, "colour_CIELAB": {"L*": 75, "a*": 6, "b*": 6, "C*": 9}, "sunlight_absorbed_by_an_opaque_piece_percent": 49, "daylight_through_a_10_nm_film_percent": 25, "absorption_of_a_small_sphere_in_water_um2_per_um3": {"400 to 700 nm": 10, "700 to 1350 nm": 2.9}, "mean_interband_ε2_from_800_to_2500_nm": 23}, "ground_state": {"method": "r²SCAN", "program": "dft", "energy_above_hull_meV_per_atom": 0, "magnetic_order": "none"}, "notes_on_the_results": {"notes": ["The mean ε₁ first rises through zero at 0.20 eV, but with an ε₂ of 53 that is too damped to count as a plasmon. The lowest zero that is sharp, or has little loss, is the plasmon at 14.31 eV.", "Up to 8 eV, the mean ε₂ of the transitions between bands has local peaks of 30 at 1.7 eV, 21 at 3.3 eV and 22 at 4.8 eV. It is already over 1 at 0.3 eV, the lowest energy that is looked at, so no onset is given. A clear window, in which it stays under 1 just above the plasmon, is looked for only where the plasmon lies under 5 eV.", "Between 0.5 and 5 eV, a small sphere of it in water absorbs with its most prominent peak at 4.12 eV, where its cross-section for each volume is 26 μm² per μm³ and ε is 2.9 + 14i. The sphere's plasmon needs ε₁ near −3.5 and a small ε₂."]}, "run_times": {"this_property": ["r²SCAN single point with independent-particle optics (4 atoms, 1,024 k-points, 36 empty bands, k·p interpolation between the k-points): 2.1 min on 4 vCPUs (AMD EPYC)."]}}